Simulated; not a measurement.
{"formula": "HfSnF6", "space_group": "Fm-3m", "property": "orbital make-up of the electronic states", "method": {"name": "r²SCAN, with Löwdin's projections of the states", "program": "our DFT code", "known_error": "In our tests on 61 crystals, our DFT code and VASP agreed within 0.05 eV on a centre and 1 point on a share nine times in ten, but another choice of orbitals often changes a share by 10 to 60% of itself, and typically moves a centre by 0.1 eV, or by 0.3 for an early metal's d and 0.7 for a metal's p."}, "notes": ["Our DFT code projects the states on free atoms' orbitals, made orthogonal by Löwdin's method, and our own script averages over energy, so counts and shares are approximate.", "A shell's centre is the mean energy of the middle 80% of its filled states, over all its element's atoms, and its marks are the means around their 10% and 90% points. Its count includes its share of the bonds, so a formally empty shell has one too.", "What a shell has below the lowest energy that is counted, as in the 2s bands of N, O and F, is left out, so its count can be short.", "Energies are from the valence-band top, and states are counted down to −12 eV, or −17 for Sn 5s. A shell may have gaps between its marks, so its centre is a mean and needn't be a level. Weight in a distant band can pull a mark far out, and the centre too.", "The shares of the highest filled and the lowest empty state are means over any states that are degenerate with them. Those within 0.3 eV can differ, since a flatter band nearby can outweigh that state.", "The rest of the states lies in shells that aren't named, such as most elements' outer s, or in no orbital, as between the atoms. Most metals' empty p shells aren't projected on, so their neighbours' counts and shares take in part of that weight.", "These states are calculated without spin–orbit coupling, which would split Hf 5d and Sn 5p.", "The remaining notes are on the crystal's structure and ground state.", "The gap of a halide in r²SCAN is typically 25 to 35% too narrow, by our tests.", "With spin–orbit coupling a gap in r²SCAN is usually too narrow, so it needn't be nearer the real one than the gap without."], "caution": "The crystal's structure or ground state is in some doubt; see the notes after the results.", "structure": {"cell": {"a": 8.804}, "sites": [["Hf", "4a", 0, 0, 0], ["Sn", "4b", 0.5, 0.5, 0.5], ["F", "24e", 0.2277, 0, 0]], "relaxed_in": "r²SCAN", "starting_structure": "a calculated one, made by putting other elements into a structure from the Materials Project or the Crystallography Open Database and relaxing it with the learned potential PET-OMat"}, "values": {"filled_shells": {"Hf 5d": {"electrons_per_atom": 1.4, "centre_eV": -4.75, "lower_mark_eV": -5.8, "upper_mark_eV": -3.7}, "Sn 5s": {"electrons_per_atom": 1.9, "centre_eV": -2.78, "lower_mark_eV": -7.0, "upper_mark_eV": -0.2}, "Sn 5p": {"electrons_per_atom": 0.6, "centre_eV": -4.97, "lower_mark_eV": -5.8, "upper_mark_eV": -3.6}, "F 2p": {"electrons_per_atom": 5.6, "centre_eV": -3.9, "lower_mark_eV": -5.6, "upper_mark_eV": -3.0}}, "shares_within_0.3_eV_of_the_valence_band_top_percent": {"Sn 5s": 55, "F 2p": 38, "Hf 5d": 2, "the rest": 5}, "shares_within_0.3_eV_of_the_conduction_band_bottom_percent": {"Sn 5p": 66, "Hf 5d": 14, "F 2p": 3, "the rest": 17}, "shares_of_the_highest_filled_state_percent": {"Sn 5s": 55, "F 2p": 42, "the rest": 3}, "shares_of_the_lowest_empty_state_percent": {"Sn 5p": 68, "Hf 5d": 12, "F 2p": 1, "the rest": 18}}, "ground_state": {"method": "r²SCAN", "program": "our DFT code", "energy_above_hull_meV_per_atom": 75, "magnetic_order": "none"}, "notes_on_the_results": {"notes": ["The remaining notes are on the crystal's structure and ground state.", "The crystal lies 75 meV per atom above another structure of this formula, one built by analogy with a form of ZrSnF₆, in space group P2/c."]}, "run_times": {"this_property": ["Our DFT code, r²SCAN single point with density of states (8 atoms, 5×5×5 k-mesh, 11×11×11 k-mesh for the density of states): 8 s on 4 vCPUs (AMD EPYC)."]}}